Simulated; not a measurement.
{"formula": "SrYMgIn", "space_group": "P4mm", "property": "plasma frequency and Fermi velocity", "method": {"name": "r²SCAN", "program": "The DFT code and BoltzTraP2 26.3.1", "known_error": "In our tests on 28 metals, its plasma frequencies missed the measured ones by 13% in the median and were mostly too high, most of all in the magnets Fe and FeSn, at 1.7 and 2.6 times the measured."}, "notes": ["BoltzTraP2 interpolated the bands from 168 irreducible k-points. The sums over the Fermi surface are at 300 K, without spin–orbit coupling. The plasma frequency is Drude's, unscreened. All electrons are taken to have one mean free path λ, which isn't calculated. Correlations that make electrons heavier are left out.", "These are the figures of the magnetic order that is given, and can change much with that order."], "caution": "The crystal's structure or ground state is in some doubt; see the notes after the results.", "values": {"plasma_frequency_eV": 3.31, "rms_fermi_velocity_1e5_m_per_s": 5.08, "resistivity_times_mean_free_path_1e-16_ohm_m2": 23.7, "lowest_plasma_frequency_eV": 1.96, "highest_plasma_frequency_eV": 3.81, "resistivity_times_mean_free_path_along_best_axis_1e-16_ohm_m2": 18.1, "resistivity_times_mean_free_path_along_worst_axis_1e-16_ohm_m2": 60.9, "spin_polarisation_of_current_percent": -1}, "structure": {"cell": {"a": 3.939, "c": 7.895}, "sites": [["Sr", "1a", 0, 0, 0], ["Y", "1a", 0, 0, 0.4885], ["Mg", "1b", 0.5, 0.5, 0.7093], ["In", "1b", 0.5, 0.5, 0.2755]], "relaxed_in": "r²SCAN", "starting_structure": "a calculated one from the Alexandria database"}, "ground_state": {"method": "r²SCAN", "program": "dft", "energy_above_hull_meV_per_atom": 58, "magnetic_order": "ferromagnetic", "kind_of_order_is_decided_in_this_method": false}, "notes_on_the_results": {"notes": ["The plasma frequency is 3.81 eV in the ab plane and 1.96 along c, with a root mean square of 3.31.", "The resistivity times λ is 18.1 × 10⁻¹⁶ Ω m² in the ab plane and 60.9 along c, with a harmonic mean of 23.7.", "The mean plasma frequency is 2.33 eV for the majority spin and 2.36 eV for the minority spin, which add in squares. In these sums the two spins have 0.23 and 0.27 states per eV and atom, with root-mean-square velocities of 5.23 and 4.94 × 10⁵ m/s. With one relaxation time, the current's spin polarisation is 1%, in favour of the minority spin.", "The remaining notes are on the crystal's structure and ground state.", "DFT often gives a metal weak moments that the real one lacks, so this one's may not be real."]}, "run_times": {"this_property": ["r²SCAN single point with band energies, 3 runs (4 atoms, 1,728 k-points, spin-polarised): from 22 s (bands at 72 k-points) to 28 s (bands at 320 k-points) on 16 vCPUs (AMD EPYC), summing to 76 s.", "BoltzTraP2, band interpolation and Boltzmann transport, 2 runs (4 atoms, 10 bands): 5 s (168 irreducible k-points) and 6 s (72 irreducible k-points) on 4 vCPUs (AMD EPYC).", "Together these used 21 vCPU-minutes."]}}